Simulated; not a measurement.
{"formula": "Zn2OS", "space_group": "I-42d", "property": "point defect", "of": {"defect": "Li on Zn's site"}, "method": {"name": "DD-RSH-CAM supercell at one k-point, with the atoms held where r²SCAN left them after a search in PBEsol, and corrected for its size", "program": "VASP 6.6.1, with our DFT code for the band gap and the permittivities, and pydefect 0.10.1 for the correction", "known_error": "Four deep acceptors' levels were 0.4 to 1.2 eV deeper than measured."}, "notes": ["Charges from +1 to −1 were calculated, in a supercell of 64 atoms whose images lie 9.9 Å apart. There, at one mean-value k-point, away from Γ, VASP relaxed ten defect structures with PBEsol, and then, with r²SCAN, the best at each charge that the defect held. A relaxation stops, often at its first step in the second functional, once it is predicted to gain under 4 meV more in the first or 8 meV in the second, and that gain is counted. One that runs out of steps may have up to 50 meV left. The size correction (after Kumagai and Oba) uses a static permittivity of 9.4 to 9.7 by axis.", "Only the nearest neighbours are listed, so longer bonds may be left out.", "In our tests on nine oxides of Zn, Cd or main-group metals, DD-RSH-CAM's gap was always wider than the measured one, by 0.7 eV on average. So this gap may be too wide, and levels may lie nearer one edge or both than is given.", "The remaining notes are on the crystal's structure and ground state.", "The gap of an oxide of Zn, Cd, In or tetravalent Sn in r²SCAN is often half the real one."], "structure": {"cell": {"a": 4.958, "c": 9.901}, "sites": [["Zn", "8d", 0.1943, 0.25, 0.125], ["O", "4a", 0, 0, 0], ["S", "4b", 0, 0, 0.5]], "relaxed_in": "r²SCAN", "starting_structure": "a calculated one from the Open Quantum Materials Database"}, "values": {"host_band_gap_eV": 3.34, "stable_charges": [0, -1], "further_charges_may_be_stable": true, "transition_levels": [{"charges": "0/-1", "above_valence_band_eV": 0.92, "below_conduction_band_eV": 2.42}]}, "ground_state": {"method": "r²SCAN", "program": "our DFT code", "energy_above_hull_meV_per_atom": 65, "magnetic_order": "none"}, "notes_on_the_results": {"notes": ["VASP then ran DD-RSH-CAM on two of the defect's structures and on the perfect cell, with the atoms held. Those are the states that were stable in r²SCAN or might become so, and the hybrid hasn't tested any other charge. The valence-band top is the perfect cell's highest level, moved by r²SCAN's step from its k-point to the true top, and the gap of 3.3 eV is DD-RSH-CAM's by our DFT code. DD-RSH-CAM's share of exact exchange falls from 100% at short range to 19% at long range, which is the inverse of the crystal's electronic permittivity, and is half way between at 0.4 Å.", "As the Fermi level rises through the gap, the defect's charge goes from 0 to −1. (0/−1) lies 0.92 eV above the valence-band top and 2.42 eV below the conduction-band bottom. No positive state was found to be stable in the gap (but no starting structure put a second hole into the first one's distortion).", "Counting from the valence-band top, the study from r²SCAN's energies, in HSE06's gap of 2.6 eV, has (0/−1) at 0.62 eV. That puts (0/−1) 1.94 eV below HSE06's conduction-band bottom. That study's energy at a charge of 0 isn't plain r²SCAN's, whose self-interaction tends to spread a carrier. The trapped hole's energy is taken from its orbital, as calculated in the same structure without that carrier.", "At a charge of −1, it has 2 O at 1.94 to 2.00 Å and 2 S at 2.41 Å, where Zn had 2 O at 2.00 Å and 2 S at 2.32 Å. At a charge of 0, with one unpaired electron and 77% of the atoms' spin on two S, it has 2 O at 1.92 to 2.00 Å and 2 S at 2.40 to 2.70 Å, where Zn had 2 O at 2.00 Å and 2 S at 2.32 Å, and lies 0.3 Å off the site.", "With self-interaction taken out, the study in r²SCAN traps a hole 0.62 eV from the valence-band top, at a charge of 0. Methods can differ by half an eV or more on such a carrier, even on one structure."]}, "run_times": {"this_property": ["Our DFT code, r²SCAN DFPT permittivity and Born charges with their ground state (8 atoms, 128 k-points, further k-points of its own for the field's response): 29 s on 4 vCPUs (AMD EPYC 9R45).", "Our DFT code, RPA@r²SCAN dielectric matrix at one q-point with its ground state (8 atoms, 9 k-points, 1,092 empty bands, 150 eV screening cutoff): 15 s on 16 vCPUs (AMD EPYC).", "Our DFT code, DD-RSH-CAM single point (8 atoms, 75 k-points): 17 s on 16 vCPUs (AMD EPYC).", "Our DFT code, DD-RSH-CAM's screened stand-in single point with band energies (8 atoms, 75 k-points, bands at 1 k-point): 22 s on 16 vCPUs (AMD EPYC).", "Our DFT code, r²SCAN single point (8 atoms, 75 k-points): 6 s on 4 vCPUs (Intel Xeon).", "Our DFT code, HSE06 single point with band energies (8 atoms, 75 k-points, bands at 1 k-point): 17 s on 16 vCPUs (AMD EPYC).", "Our DFT code, r²SCAN single point with band energies (8 atoms, 147 k-points, bands at 4 k-points): 8 s on 4 vCPUs (AMD EPYC).", "Our DFT code, r²SCAN DFPT Γ-point phonons, permittivity and Born charges with their ground state (8 atoms, 128 k-points, 432-point k-mesh for the density and further k-points of its own for the field's response): 28 s on 16 vCPUs (AMD EPYC).", "pydefect, finite-size charge corrections, 13 runs: 2 to 3 s each on 4 vCPUs, summing to 29 s.", "Its runs, timed or not, include those on the perfect crystal, and the semilocal search for the defect's structures."]}}